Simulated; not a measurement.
{"formula": "C12H12N2O4", "space_group": "Cc", "property": "Bader charges", "method": {"name": "r²SCAN+rVV10, with Bader's analysis of the density", "program": "our DFT code", "known_error": "In our tests on over 100 crystals, our DFT code's and VASP's mean charges of an element differed by 0.01 e in the median, and by about 0.3 e at most, in perchlorates, where our DFT code's match a calculation with all the electrons."}, "notes": ["Sites are numbered by element in the order of the structure's list, and are given only where an element's atoms differ by 0.05 e or more.", "A Bader charge is not an oxidation state: in a salt it's usually smaller, and in an alloy it also counts how the atoms share the space.", "Our own script averages the atoms' charges, and gives any maximum of the density on a bond between two like atoms of a non-metal or metalloid to those atoms.", "The remaining notes are on the crystal's structure and ground state.", "In a crystal of molecules, the gap in r²SCAN+rVV10 was typically 35 to 45% narrower than by G₀W₀ in our tests."], "structure": {"cell": {"a": 4.12, "b": 22.68, "c": 11.721, "beta": 97.48}, "sites": [["C", "4a", 0, 0.0608, 0], ["C", "4a", 0.0025, 0.2675, 0.3161], ["C", "4a", 0.0706, 0.157, 0.1079], ["C", "4a", 0.1458, 0.2899, 0.1284], ["C", "4a", 0.1517, 0.0979, 0.0995], ["C", "4a", 0.2179, 0.4243, 0.8799], ["C", "4a", 0.2019, 0.1891, 0.2042], ["C", "4a", 0.3645, 0.0716, 0.1876], ["C", "4a", 0.4106, 0.1631, 0.2919], ["C", "4a", 0.4088, 0.1765, 0.8339], ["C", "4a", 0.4226, 0.1334, 0.7451], ["C", "4a", 0.4941, 0.1037, 0.2835], ["H", "4a", 0.06, 0.3767, 0.0827], ["H", "4a", 0.2986, 0.4675, 0.8535], ["H", "4a", 0.2737, 0.0512, 0.8734], ["H", "4a", 0.3228, 0.1644, 0.9139], ["H", "4a", 0.3413, 0.4722, 0.5318], ["H", "4a", 0.3464, 0.4119, 0.4376], ["H", "4a", 0.4358, 0.3971, 0.9023], ["H", "4a", 0.4248, 0.0251, 0.1817], ["H", "4a", 0.4003, 0.3221, 0.5417], ["H", "4a", 0.4196, 0.0362, 0.4741], ["H", "4a", 0.4939, 0.2663, 0.8806], ["H", "4a", 0.5079, 0.1882, 0.3675], ["O", "4a", 0.0673, 0.4295, 0.9826], ["O", "4a", 0.238, 0.0303, 0.9448], ["O", "4a", 0.2634, 0.2761, 0.0416], ["O", "4a", 0.3392, 0.0811, 0.7494], ["N", "4a", 0.0427, 0.346, 0.1478], ["N", "4a", 0.1102, 0.2496, 0.2162]], "relaxed_in": "r²SCAN+rVV10", "starting_structure": "a measured one from the Crystallography Open Database"}, "values": {"mean_charges_e": {"C": 0.42, "H": 0.21, "O": -1.22, "N": -1.33}, "charges_of_unlike_sites_e": {"C1": 0.52, "C2": 0.39, "C3": -0.01, "C4": 1.96, "C5": -0.01, "C6": 0.51, "C7": 0.3, "C8": -0.04, "C9": -0.04, "C10": 0.01, "C11": 1.43, "C12": 0.0, "H1": 0.56, "H2": 0.05, "H3": 0.64, "H4": 0.1, "H5": 0.07, "H6": 0.02, "H7": 0.04, "H8": 0.08, "H9": 0.07, "H10": 0.64, "H11": 0.16, "H12": 0.09, "O1": -1.19, "O2": -1.21, "O3": -1.25, "O4": -1.23}, "mean_basin_volumes_Å3": {"C": 9.0, "H": 5.0, "O": 17.5, "N": 13.3}}, "ground_state": {"method": "r²SCAN+rVV10", "program": "our DFT code", "energy_above_hull_meV_per_atom": 196, "magnetic_order": "none"}, "notes_on_the_results": {"notes": ["The basins leave out 3% of the cell, where the density is under 0.001 electrons per bohr³.", "The remaining notes are on the crystal's structure and ground state.", "Its volume ends 6% smaller than in the measured structure from which it began. The calculation leaves out thermal and zero-point expansion."]}, "run_times": {"this_property": ["Our DFT code, r²SCAN+rVV10 single point with Bader charges (60 atoms, 81 k-points): 69 s on 16 vCPUs (Intel Xeon)."]}}